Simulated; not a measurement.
{"formula": "Ta2AlC", "space_group": "P6_3/mmc", "property": "the elastic constants, and the bulk, shear and Young's moduli, in a hybrid", "method": {"name": "small strains in a hybrid, starting from the crystal as relaxed in r²SCAN0", "program": "dft", "run_in": "r²SCAN0", "as_run": ["The DFT code strained the relaxed crystal in r²SCAN0. Its stresses are corrected for a coarse k-mesh by runs of r²SCAN. r²SCAN has next to no gap there, so that correction is rough. With unscreened exchange a metal's shear constants may be further off."], "in_general": "The crystal is strained slightly along each independent direction, in the hybrid that relaxed it and its own magnetic order. Each cell's atoms are relaxed on a coarse k-mesh, and r²SCAN's change of stress on a fine one corrects for that, except in a magnetic or correlated insulator, or where a strain nearly closes r²SCAN's gap. The moduli are Hill's means at 0 K. The DFT code relaxes the crystal and each strained cell's atoms, and gives the stresses. Our own scripts combine them and fit the constants.", "caveats": ["Those differ slightly, which adds to the error of any difference between the runs, and can by itself fail a check."]}, "caution": "Some of these results are doubtful; see the notes after them.", "values": {"bulk_modulus_in_GPa": 219, "shear_modulus_in_GPa": 128, "Young's_modulus_in_GPa": 321}, "structure": {"cell": {"a": 3.07, "c": 13.847}, "sites": [["Ta", "4f", "1/3", "2/3", 0.5897], ["Al", "2c", "1/3", "2/3", 0.25], ["C", "2a", 0, 0, 0]], "relaxed_in": "r²SCAN0", "starting_structure": "a calculated one from the Materials Project"}, "notes_on_the_results": {"notes": ["The DFT code strained the relaxed crystal in r²SCAN0. Its stresses are corrected for a coarse k-mesh by runs of r²SCAN. r²SCAN has next to no gap there, so that correction is rough. With unscreened exchange a metal's shear constants may be further off.", "Elastic constants in GPa (atoms relaxed under strains of about 2%, x along a and y in the plane of a and b): C₁₁ = 365, C₁₂ = 157, C₁₃ = 138, C₃₃ = 372, C₄₄ = 163.", "A polycrystal, by Hill's mean: bulk modulus 219 GPa, shear modulus 128 GPa, Young's modulus 321 GPa, Poisson's ratio 0.26.", "With 162 k-points on the coarse mesh in place of 128, the bulk and shear moduli are 217 and 112 GPa, and single strains' stiffnesses move by up to 22%.", "Held at the hybrid's lattice and not its own, and with its atoms relaxed, r²SCAN gives a bulk modulus of 217 GPa and a shear modulus of 132 GPa."], "on_the_method": {"caveats": ["With 162 k-points on the coarse mesh in place of 128, the bulk and shear moduli are 217 and 112 GPa, and single strains' stiffnesses move by up to 22%."]}}, "run_times": {"this_calculation": ["r²SCAN relaxation in a fixed cell for the elastic constants, 5 runs (8 atoms, 2,420 k-points): from 9 s (3 steps) to 85 s (5 steps) on 16 vCPUs (AMD EPYC), summing to 3.1 min.", "r²SCAN0 relaxation in a fixed cell for the elastic constants, 4 runs (8 atoms, 128 k-points): from 70 s (4 steps) to 3.5 min (7 steps) on 16 vCPUs, summing to 9.3 min.", "r²SCAN single point for the elastic constants, 8 runs (8 atoms): from 3 s (128 k-points) to 5 s (162 k-points) on 4 vCPUs (AMD EPYC), summing to 30 s.", "r²SCAN single point for the elastic constants, 2 runs (8 atoms, 2,420 k-points): 7 s each on 4 vCPUs (AMD EPYC).", "r²SCAN single point for the elastic constants, 2 runs (8 atoms, 2,420 k-points): 16 to 17 s each on 16 vCPUs.", "r²SCAN0 single point for the elastic constants, 4 runs (8 atoms, 162 k-points): 16 to 64 s each on 16 vCPUs (AMD EPYC), summing to 2.4 min.", "Together these used 4.1 vCPU-hours."]}}